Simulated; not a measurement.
{"formula": "Y6BiSb2As3", "space_group": "C2/m", "property": "Mössbauer parameters", "of": {"nucleus": "121Sb"}, "method": {"name": "r²SCAN+rVV10", "program": "dft", "known_error": "In our tests its isomer shifts missed 16 measured ones by 0.5 mm/s on average, and its quadrupole couplings missed 83 measured ones of various elements, three of them Sb's, by 10% in the median."}, "notes": ["The parameters are for atoms at rest. Velocities are for the γ ray of 37.13 keV. The coupling is eQVzz, for the ground level's tabulated quadrupole moment Q of −543 mb (Stone, IAEA, INDC(NDS)-0833, 2021).", "The isomer shift is against InSb, from the density at the nucleus by a straight line that is fitted to the measured shifts of 16 sites. In our tests that line put InSb itself at +0.47 mm/s, and not at zero. How well it ranks similar crystals hasn't been tested.", "Spin–orbit coupling is left out, which can move the gradients at and beside Bi and Sb. In our tests it moved some heavy elements' by next to nothing, and Bi's in Bi₂Se₃ by over half."], "caution": "Some of these results are doubtful; see the notes after them.", "structure": {"cell": {"a": 18.581, "b": 4.228, "c": 8.538, "beta": 104.02}, "sites": [["Y", "4i", 0.1634, 0, 0.5924], ["Y", "4i", 0.1719, 0, 0.0747], ["Y", "4i", 0.4961, 0, 0.2632], ["Bi", "2a", 0, 0, 0], ["Sb", "4i", 0.3335, 0, 0.667], ["As", "2c", 0, 0, 0.5], ["As", "4i", 0.3335, 0, 0.1672]], "relaxed_in": "r²SCAN+rVV10", "starting_structure": "a calculated one from the Alexandria database"}, "values": {"sites": {"Sb": {"isomer_shift_mm_per_s": 1.45, "quadrupole_coupling_mm_per_s": -0.06}}}, "ground_state": {"method": "r²SCAN+rVV10", "program": "dft", "energy_above_hull_meV_per_atom": 24, "magnetic_order": "none"}, "notes_on_the_results": {"notes": ["At Sb, a coarser mesh of k-points changes the quadrupole coupling by 0.04 mm/s.", "So its gradient, in 10²¹ V/m², isn't given as a value: Vzz = +0.131 at 52° to its shortest bond (to Y) and η = 0.37.", "By Löwdin's projections, Sb's valence shell holds 1.52 s and 3.99 p electrons, of which the p orbital along the axis of Vzz holds 1.34 electrons, and the two across it 1.33 each on average. These counts move charge from anions to cations, so they compare only between sites with like neighbours, and to about 0.03 electron. In our tests an imbalance of under 0.2 electron followed the gradient poorly. In a few test crystals an s electron was worth about −19 mm/s of shift, and a p electron +1."]}, "run_times": {"this_property": ["r²SCAN+rVV10 single point with electric field gradients, 2 runs (12 atoms): 18 s (288 k-points) and 35 s (600 k-points) on 16 vCPUs (AMD EPYC).", "r²SCAN+rVV10 single point (12 atoms, 288 k-points): 32 s on 16 vCPUs (AMD EPYC).", "Together these used 23 vCPU-minutes."]}}